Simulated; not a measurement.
{"formula": "Rb5H3Cl2", "space_group": "C2/m", "property": "refractive index and optical absorption", "method": {"name": "r²SCAN+rVV10 by independent particles, moved to HSE06's gap, without excitons, local fields, phonons or spin–orbit coupling", "program": "dft", "known_error": "In our tests on 54 crystals with direct gaps over 1.2 eV, it missed the refractive index measured below the gap by 3% on average, while Abbe numbers were about a quarter too high, and absorption near the edge was often only half the measured."}, "notes": ["The onsets rest on HSE06's gap, which is too narrow in such halides, and leave out excitons, which lower a real edge and so take back part of that error. In our tests on five, that gap lay from 1.5 eV under the measured edge of absorption to 0.3 above it.", "Coordinates of k are in the reciprocal axes of the conventional cell.", "The remaining notes are on the crystal's structure and ground state.", "The gap in r²SCAN+rVV10 is typically 20 to 30% too narrow, by our tests."], "values": {"refractive_index_at_long_wavelengths": 1.58, "electronic_permittivity": 2.49, "refractive_index_at_589_nm": 1.61, "birefringence_at_long_wavelengths": 0.003, "birefringence_at_589_nm": 0.002, "abbe_number": 26, "onset_of_direct_absorption_at_1_per_μm_eV": 4.44, "onset_above_band_gap_eV": 0.28, "onset_of_direct_absorption_at_10_per_μm_eV": 5.05, "direct_absorption_at_589_nm_per_μm": 0, "efficiency_of_an_ideal_solar_cell_0.5_μm_thick_by_direct_absorption_percent": 0.0}, "structure": {"cell": {"a": 15.374, "b": 4.324, "c": 11.043, "beta": 125.5}, "sites": [["Rb", "2a", 0, 0, 0], ["Rb", "4i", 0.0885, 0, 0.4102], ["Rb", "4i", 0.3016, 0, 0.1878], ["H", "2d", 0, 0.5, 0.5], ["H", "4i", 0.1139, 0, 0.8752], ["Cl", "4i", 0.328, 0, 0.7326]], "relaxed_in": "r²SCAN+rVV10", "starting_structure": "a calculated one from the Alexandria database"}, "ground_state": {"method": "r²SCAN+rVV10", "program": "dft", "energy_above_hull_meV_per_atom": 21, "magnetic_order": "none"}, "notes_on_the_results": {"notes": ["Every transition is moved up by 0.69 eV, which makes the least direct gap 4.42 eV, as in HSE06. The band gap in HSE06 is 4.16 eV, and without phonons nothing is absorbed between the two.", "The transition across r²SCAN+rVV10's least direct gap, at the zone-boundary point k = (1, 0, −0.5), is weak: its Kane energy 2|p|²/m is 0.19 eV, as a mean over polarisations. The first transition at that point whose mean Kane energy is 1 eV or more lies 0.65 eV higher.", "The polarisations' onsets lie close together: their spread, from where one reaches 1 per μm to where all do, is 0.05 eV.", "Up to 11 eV, the mean ε₂, smoothed by 0.1 eV, has peaks of 2.1 at 5.6 eV and 2.3 at 8.3 eV."]}, "run_times": {"this_property": ["HSE06 single point with band energies (10 atoms, 24 k-points, bands at 4 k-points): 17 s on 16 vCPUs (Intel Xeon).", "r²SCAN+rVV10 single point with independent-particle optics (10 atoms, 81 k-points, 84 bands, k·p interpolation between the k-points): 38 s on 4 vCPUs (Intel Xeon).", "r²SCAN+rVV10 single point with independent-particle optics (10 atoms, 81 k-points, 1 k-point for the optics, 26 empty bands): 28 s on 4 vCPUs (Intel Xeon).", "Together these used 8.9 vCPU-minutes."]}}